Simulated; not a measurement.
{"film": "amorphous InGaZnO₄ (cooled at 270 K/ps)", "defect": "an oxygen vacancy", "method": "Plane-wave PAW DFT in VASP 6.6.1, with the potentials In_d, Ga_d_GW, Zn, O and H, at 450 eV, in a periodic amorphous cell of about 72 metal atoms, made self-consistent at the one k-point (¼, ¼, ¼). Each run begins with a rough one in PBEsol, which in a charged cell gives a BRMIX warning, as it starts from neutral atoms. Every run is a single point at a structure that r²SCAN relaxed in our DFT code, in a cell that a learned potential had quenched. A defect's structure is a minimum from a search about one site. It needn't be the lowest there, nor its charge the stable one. The cell has one defect for about 100 O, and a uniform background cancels any charge. Its O are matched to the perfect film's by the least movement, which also names any vacant site, and a distance from the defect is from the nearest of that site and its H. The O K edge is the absorption of X-rays by one O's 1s electron, in the dipole approximation, as the mean of three polarisations. The cell is made self-consistent, without spin, with a whole 1s electron or half of one taken from that O and from the cell, in the meta-GGA r²SCAN or LAK. With that density held, the empty levels are found at four special k-points. A line's energy is its level, plus the cost in total energy of the whole hole in the same functional, plus one constant for each method, which puts crystalline ZnO's highest peak at 537.6 eV, the median of seven published spectra, which span 1.1 eV. Lines are Gaussians, 1 eV wide at half height, and there are no vibrations or excitations of a second electron. Everything is for 528 to 548 eV. The edge is where the cross-section first reaches 0.25 Mb, the mean energy is weighted by it, and a peak is a maximum that stands out by 3% of the highest. An initial-state shift is the depth of r²SCAN's 1s level with no hole, less the mean in the perfect cell. For that, the levels of the half of the atoms that lie furthest from the defect are aligned with the perfect cell's. The O is the hydroxyl's, or at a vacancy the one within 4 Å whose level the vacancy changes most, up or down. It's compared with the O at the same site of the perfect film. A film's spectrum would be the mean over all its O. The initial-state shifts aren't corrected for the charged defect's periodic images or background. In, Ga and Zn count as bonded to O within 2.65, 2.35 and 2.5 Å, and to H within 2.45, 2.2 and 2.25, and H to O within 1.3.", "film's_making": "The film is modelled by 8 cubic, periodic and stoichiometric cells of 168 atoms, with no surface and no hydrogen of their own. A learned potential cooled each from a melt, at 270 K/ps from 1,900 to 700 K, at no pressure. r²SCAN relaxed the cells to zero pressure, though a cube keeps a shear stress of about 1 GPa, and aged them: it put a vacancy (neutral, and +2) or a proton at each O, or a hydride beside each metal atom, relaxed, undid that and relaxed again, and kept any form that was over 0.04 eV lower with no O–O or metal–metal bond. A wider search can still find lower ones. A sputtered or ALD film isn't made so, and its structure may differ.", "known_errors": "At three sites in r²SCAN with a whole hole, a 3×3×3 mesh in place of the four k-points changed the cross-section by 1% on average, and moved the edge and peaks by at most 0.1 eV, though a faint peak can come or go. No larger cell was tried, and no second code has repeated a spectrum.", "lab_check": "Six measured peaks of crystalline β-Ga₂O₃, In₂O₃ and Mg(OH)₂ were compared with our nearest ones. On the scale that we had fixed beforehand, from the highest peaks of ZnO and MgO, r²SCAN's with a whole hole were 1.0 eV off on average, or 30% of the peaks' spacing, which misses our bar of 15%. That matched different peaks of MgO, so after seeing the spectra we set the scale here on ZnO alone. On it the miss is 0.5 eV (15%) with a whole hole in either functional, which is no fresh test. Half a hole does as well on the oxides, but gives no separate first peak in the hydroxide. The heights weren't checked, and we found no measured spectrum of a film like these or of a defect.", "series": "O K edges: oxygen vacancies in amorphous InGaZnO₄ (cooled at 270 K/ps)", "cell": {"name": "cell 1, site 118", "atoms_with_no_defect": "In24 Ga24 Zn24 O96", "side_Å": 13.06, "film's_density_g/cm³": 5.75}, "charge": "+2", "metals_about_the_vacant_site_in_the_perfect_film": "InGaZn", "atoms_within_4_Å_of_the_defect_or_described_below,_by_their_numbers_in_this_cell,_xyz_in_Å": "the vacant site: 0.00 0.00 0.00; Zn 49: -0.56 0.86 -1.75; In 13: -0.49 2.00 1.13; O 159: 1.40 1.19 -1.49; Ga 39: 2.33 -0.21 -0.81; O 143: -2.30 0.06 -1.43; O 141: -1.17 2.40 -0.68; O 162: -1.85 -1.20 1.68; O 131: 2.58 -0.62 0.92; O 121: 1.60 2.06 1.36; O 85: 1.71 -1.46 -2.01; Zn 57: -3.02 -0.73 0.12; O 132: -0.65 1.03 2.94; In 17: 1.90 0.37 2.68; O 125: 0.61 -3.26 0.42; Zn 60: -1.34 -2.94 1.04; O 89: -0.33 0.27 -3.54; O 129: 1.33 -1.69 2.96; Ga 28: -1.86 -0.33 3.28; Ga 30: 2.09 2.87 -1.49; In 9: 2.43 -2.76 1.43", "O": "atom 159", "is": "the most changed O within 4 Å", "neighbours_(and_how_many_O_each_metal_has)": "Ga at 1.81 Å (4 O), Ga at 1.82 Å (4 O), Zn at 2.00 Å (4 O)", "from_the_defect_Å": 2.37, "in_the_perfect_film": "Ga at 1.80 Å (4 O), Ga at 1.86 Å (4 O), In at 2.38 Å (6 O)", "moved_from_there_Å": 0.73, "initial-state_shift_in_r²SCAN_eV": 0.82, "of_which_the_change_from_the_perfect_film_eV": 0.72, "absorption_in_the_perfect_film": {"cross-section_in_Mb_at_every_0.5_eV_from_528_eV": {"r²SCAN, whole hole": "0.00 0.00 0.00 0.00 0.00 0.01 0.03 0.08 0.17 0.30 0.48 0.74 1.15 1.51 1.37 0.96 0.74 0.63 0.61 0.58 0.52 0.55 0.64 0.60 0.52 0.47 0.40 0.37 0.39 0.41 0.35 0.29 0.27 0.28 0.32 0.38 0.44 0.47 0.46 0.46 0.48", "r²SCAN, half a hole": "0.00 0.00 0.00 0.00 0.00 0.02 0.05 0.10 0.16 0.24 0.34 0.57 0.94 1.34 1.48 1.29 1.01 0.91 0.91 0.76 0.64 0.69 0.75 0.72 0.69 0.59 0.48 0.47 0.54 0.50 0.40 0.35 0.32 0.34 0.38 0.45 0.49 0.48 0.48 0.51 0.53", "LAK, whole hole": "0.00 0.00 0.00 0.00 0.00 0.01 0.03 0.09 0.18 0.31 0.48 0.72 1.13 1.49 1.34 0.93 0.70 0.60 0.58 0.56 0.50 0.52 0.61 0.58 0.50 0.46 0.39 0.36 0.37 0.40 0.35 0.29 0.26 0.27 0.31 0.37 0.43 0.47 0.46 0.46 0.48"}, "peaks_in_eV_(and_Mb)": {"r²SCAN, whole hole": "534.6 (1.53), 539.1 (0.64), 542.4 (0.42)", "r²SCAN, half a hole": "534.9 (1.48), 539.0 (0.75), 542.1 (0.55)", "LAK, whole hole": "534.6 (1.51), 539.1 (0.62), 542.5 (0.40)"}, "edge_eV": {"r²SCAN, whole hole": 532.33, "r²SCAN, half a hole": 532.58, "LAK, whole hole": 532.28}, "mean_energy_eV": {"r²SCAN, whole hole": 538.64, "r²SCAN, half a hole": 538.88, "LAK, whole hole": 538.63}}, "absorption_with_the_defect": {"cross-section_in_Mb_at_every_0.5_eV_from_528_eV": {"r²SCAN, whole hole": "0.00 0.00 0.00 0.00 0.00 0.00 0.00 0.02 0.08 0.22 0.44 0.61 0.77 1.08 1.38 1.32 1.09 0.91 0.69 0.56 0.58 0.55 0.48 0.48 0.51 0.54 0.60 0.64 0.61 0.53 0.45 0.39 0.34 0.32 0.32 0.33 0.34 0.36 0.37 0.39 0.41", "r²SCAN, half a hole": "0.00 0.00 0.00 0.00 0.00 0.00 0.01 0.05 0.13 0.24 0.33 0.41 0.61 0.89 1.05 1.27 1.41 1.26 0.98 0.88 0.80 0.65 0.59 0.59 0.59 0.64 0.73 0.79 0.75 0.65 0.56 0.49 0.44 0.43 0.40 0.39 0.40 0.42 0.43 0.44 0.46", "LAK, whole hole": "0.00 0.00 0.00 0.00 0.00 0.00 0.01 0.03 0.10 0.27 0.48 0.63 0.78 1.05 1.31 1.25 1.04 0.85 0.65 0.54 0.56 0.55 0.47 0.45 0.48 0.52 0.58 0.61 0.58 0.51 0.44 0.38 0.33 0.31 0.32 0.33 0.34 0.35 0.36 0.38 0.41"}, "peaks_in_eV_(and_Mb)": {"r²SCAN, whole hole": "535.1 (1.40), 541.5 (0.64)", "r²SCAN, half a hole": "536.0 (1.41), 541.6 (0.79)", "LAK, whole hole": "535.1 (1.32), 541.4 (0.61)"}, "edge_eV": {"r²SCAN, whole hole": 532.56, "r²SCAN, half a hole": 532.54, "LAK, whole hole": 532.45}, "mean_energy_eV": {"r²SCAN, whole hole": 538.84, "r²SCAN, half a hole": 539.22, "LAK, whole hole": 538.79}}, "change_from_the_perfect_film_eV": {"edge": {"r²SCAN, whole hole": 0.23, "r²SCAN, half a hole": -0.03, "LAK, whole hole": 0.17}, "mean energy": {"r²SCAN, whole hole": 0.2, "r²SCAN, half a hole": 0.33, "LAK, whole hole": 0.16}}, "run_times": ["r²SCAN ground state, with core levels and field gradients, in VASP, 2 runs (167 to 168 atoms): 793 to 829 s each on 16 vCPUs (AMD EPYC, Intel Xeon).", "r²SCAN single point with a core hole, and its absorption at that density, in VASP, 2 runs (167 to 168 atoms): 2,674 to 4,460 s each on 16 vCPUs (AMD EPYC, Intel Xeon).", "r²SCAN single point with half a core hole, and its absorption at that density, in VASP, 2 runs (167 to 168 atoms): 1,829 to 3,634 s each on 16 vCPUs (AMD EPYC, Intel Xeon).", "LAK single point with a core hole, and its absorption at that density, in VASP, 2 runs (167 to 168 atoms): 2,186 to 2,330 s each on 16 vCPUs (AMD EPYC, Intel Xeon).", "LAK ground state, with core levels and field gradients, in VASP, 2 runs (167 to 168 atoms): 805 to 1,327 s each on 16 vCPUs (AMD EPYC, Intel Xeon)."]}